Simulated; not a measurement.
{"formula": "ScMgZn11", "space_group": "C2/m", "property": "orbital make-up of the electronic states", "method": {"name": "r²SCAN, with Löwdin's projections of the states", "program": "our DFT code", "known_error": "In our tests on 61 crystals, our DFT code and VASP agreed within 0.05 eV on a centre and 1 point on a share nine times in ten, but another choice of orbitals often changes a share by 10 to 60% of itself, and typically moves a centre by 0.1 eV, or by 0.3 for an early metal's d and 0.7 for a metal's p."}, "notes": ["Our DFT code projects the states on free atoms' orbitals, made orthogonal by Löwdin's method, and our own script averages over energy, so counts and shares are approximate.", "A shell's centre is the mean energy of the middle 80% of its filled states, over all its element's atoms, and its marks are the means around their 10% and 90% points. Its count includes its share of the bonds, so a formally empty shell has one too.", "In our tests against measurement (in arXiv:1505.05245 and arXiv:2007.11150), r²SCAN put the d states of Zn and Cd 1.6 to 3.2 eV too high.", "Energies are from the Fermi level, and states are counted down to −17 eV. A shell may have gaps between its marks, so its centre is a mean and needn't be a level. Weight in a distant band can pull a mark far out, and the centre too.", "Densities of states are of both spins, and are converged to about 5%, except beside narrow peaks and in dips. Those at the Fermi level are averaged over about 0.1 eV, so beside a steep edge they take in its tail.", "The d shell of Sc is wide enough to take in part of the neighbours' states, so its weight in the filled states and at the Fermi level can be too high."], "caution": "Some of these results are doubtful; see the notes after them.", "structure": {"cell": {"a": 5.22, "b": 12.208, "c": 6.716, "beta": 112.34}, "sites": [["Sc", "2a", 0, 0, 0], ["Mg", "2c", 0, 0, 0.5], ["Zn", "2d", 0, 0.5, 0.5], ["Zn", "4e", 0.25, 0.25, 0], ["Zn", "8j", 0.0994, 0.3921, 0.2106], ["Zn", "8j", 0.1832, 0.179, 0.3472]], "relaxed_in": "r²SCAN", "starting_structure": "a calculated one from the Alexandria database"}, "values": {"filled_shells": {"Sc 3d": {"electrons_per_atom": 2.4, "centre_eV": -1.48, "lower_mark_eV": -5.3, "upper_mark_eV": -0.3}, "Zn 3d": {"electrons_per_atom": 10.0, "centre_eV": -7.82, "lower_mark_eV": -8.5, "upper_mark_eV": -7.3}}, "states_at_the_fermi_level_per_eV_per_atom": 0.2, "mean_states_per_eV_per_atom_in_ranges_from_the_fermi_level": {"−1.5 to 0 eV": 0.32, "−0.3 to 0 eV": 0.23, "0 to 0.3 eV": 0.21, "0 to 1.5 eV": 0.25}, "shares_at_the_fermi_level_percent": {"Sc 3d": 28, "Zn 3d": 2, "the rest": 70}, "states_at_the_fermi_level_per_eV_per_atom_of_its_element": {"Sc 3d": 0.72, "Zn 3d": 0.005}}, "ground_state": {"method": "r²SCAN", "program": "our DFT code", "energy_above_hull_meV_per_atom": 61, "magnetic_order": "none"}, "notes_on_the_results": {"notes": ["Within 1.5 eV of the Fermi level the density of states, per eV and atom and averaged over about 0.1 eV, is highest (0.44) at the upper end of that range. Within 1.5 eV of the Fermi level it is lowest (0.20) at the Fermi level.", "The rest of the states lies in shells that aren't named, such as most elements' outer s, or in no orbital, as between the atoms. At the Fermi level it is so large that the named shells are a poor description. Most metals' empty p shells aren't projected on, so their neighbours' counts and shares take in part of that weight."]}, "run_times": {"this_property": ["Our DFT code, r²SCAN single point with density of states (13 atoms, 384 k-points, 2,475-point k-mesh for the density of states): 76 s on 16 vCPUs (AMD EPYC)."]}}